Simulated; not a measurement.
{"reaction": "[Ru(H₂O)₆]³⁺ + C₆H₁₅NO₃ ⇌ [Ru(C₆H₁₅NO₃)(H₂O)₃]³⁺ + 3 H₂O", "what": "Binding of C₆H₁₅NO₃, to give Ru(III) with 1 × triethanolamine, at a net charge of +3", "ligand": {"name": "triethanolamine", "as_a_neutral_molecule": "C₆H₁₅NO₃", "SMILES_without_its_movable_protons,_and_with_its_donors_numbered": "[N:1](CC[O-:2])(CC[O-:3])CC[O-:4]"}, "about": "An equilibrium in water at 25 °C and infinite dilution, of the sort that decides what wet etches, cleans and polishes dissolve and keep in solution. A complex here has one central atom, and is given in its lowest form found, with whatever number of bound waters that has. Ions and ligands are crossed to fill series, so many of these species would really precipitate, polymerise or react further, or form too slowly to be seen, and none of that is considered.", "series": ["Binding of C₆H₁₅NO₃, to give M(III) with 1 × triethanolamine, at a net charge of +3", "Binding of L, with a charge of 0, to give Ru(III) with 1 × L, at a net charge of +3", "Binding of C₆H₁₅NO₃, to give Ru(III) with n × triethanolamine, at a net charge of +3"], "method": {"solvent": "There are two models of the water, both inside a continuum. The fuller one gives each solute 12 explicit outer waters, beyond any that are bound to its centre. The other has no outer waters. The continuum has no hydrogen bonds, and hydrates small or highly charged ions too weakly, so without outer waters a reaction that neutralises charge is often too favourable by many powers of ten.", "structures": "The learned potential OrbMol-v2, with a cheap continuum and corrections from DFT, searched the number of bound waters, the donors, the protons' places, the shape and the conformation. The lowest forms were then relaxed in B3LYP-D4 by PySCF, in C-PCM water with SMD's radii, with def2-SVP on H to F, def2-TZVP on heavier atoms (less the main groups' f functions), and diffuse functions on N, chalcogens and halogens. They were ranked by their free energy in ωB97M-V, the main method, less 8 kJ/mol for each bound water, which is our estimate of its gain from outer waters. The lowest was given outer waters, as were any close second and any likely form with one or two more bound waters, which may last only among outer ones. The lowest of those was then taken, by that method and the potential's vibrations, or by DFT's own where those were in doubt. It's used in every method. The model with no outer waters uses the form from which that cluster was begun, which needn't be its own lowest. Except under its clusters, a species is described below as it is with no outer waters.", "outer_waters": "The learned potential searched about 250 arrangements of the outer waters on that form, and B3LYP-D4 relaxed the whole of the likeliest cluster in which the solute keeps its protons and ligands. Its vibrations are from one-sided differences of DFT's forces, less the potential's estimate of their anharmonic error. A solute X has the chemical potential of X(H₂O)₁₂, less that of (H₂O)₁₂ at a twelfth of the liquid's concentration. One minimum so stands for the liquid's many arrangements. Bound waters may come off as it relaxes, which leaves more than 12 outer ones, and those further ones are subtracted at water's own chemical potential. The solute's conformation isn't searched again among the waters, so it may keep an inner hydrogen bond that they would really open. A free ligand, or an ion with only water's ligands, usually has the mean of two or three independent searches. Any CCSD(T) value with outer waters is ωB97M-V's, plus what CCSD(T) changes in the reaction without them, in which each proton is for this counted as H₃O⁺ less H₂O. There is none if a species has another form among the waters.", "free_energies": "All methods share the terms for nuclear motion: a rigid rotor with B3LYP-D4's unscaled harmonic vibrations, from differences of its forces, with Grimme's free-rotor entropy for modes under about 100 cm⁻¹. Small imaginary wavenumbers, which waters' nearly free turns often give, count as real. The terms include the spin's multiplicity and the symmetry number, which for a complex and its clusters is that of its donors on the nearest ideal polyhedron, halved if it's chiral and its ligand isn't. A linear complex has the whole molecule's, if that is larger. Other forms, conformers and orbital degeneracy aren't counted. Solutes are at 1 mol/L, and water is the pure liquid.", "energies": "Final energies are single points by PySCF, in the def2-TZVPD basis with density fitting, in SMD's continuum of water at 25 °C, with SMD18's radii for Br and I and at least 2 Å for each metal. Elements past Kr have def2's scalar-relativistic core potentials, and there is no other relativity, no spin–orbit coupling and no counterpoise correction. The second continuum is C-PCM, with 1.2 times the van der Waals radii (1.32 Å for H, and at least 2.4 Å for metals) and no surface tensions. The values in a vacuum are on the same structures. There most ions with two or more negative charges don't bind their last electrons, which only the basis holds in. Open shells are unrestricted. Several fillings of the centre's open shell were tried where its levels lie close.", "water": "With outer waters, a water molecule's chemical potential is the step from (H₂O)₁₂ to (H₂O)₁₃, by the means of about 16 searches of each. Without them, it's that of one molecule in the continuum, at 55.34 mol/L.", "properties": "Charges, spins and Wiberg's bond orders are of ωB97M-V's orbitals in SMD, in intrinsic atomic orbitals that are built on the free atoms' Hartree–Fock orbitals. The frontier levels are that calculation's too, where the lowest empty one is often a diffuse state, and the dipole is about the centre of mass.", "tests": "Of 464 species that were searched again with twice the starts, 13 came out over 14 kJ/mol lower with outer waters, which is 2.5 powers of ten in a constant, and 13 as much higher. The largest fall was 25 kJ/mol. Of 925 searches of outer waters on ions that had several, 1 ended over 25 kJ/mol above their middle one, or the lower of two. Such a stray is left out, but wouldn't be noticed in a complex with a ligand, which nearly always has only one. In 189 reactions with no outer waters, ωB97M-V/def2-QZVPPD was 2.9 kJ/mol from the main method on average (4.2% of their free energies' mean size). In 189 reactions with no outer waters, ωB97M-V by Psi4 was 0.9 kJ/mol from the main method on average (1.3% of their free energies' mean size).", "runs": "The runs below include those on rival forms, whose warnings needn't apply to the forms that are used."}, "results": [{"model": "with 12 outer waters", "equation": "[Ru(H₂O)₆]³⁺ + C₆H₁₅NO₃ ⇌ [Ru(C₆H₁₅NO₃)(H₂O)₃]³⁺ + 3 H₂O", "known_error": "Against 553 binding constants that were measured, or follow from measured constants, ωB97M-V's values with 12 outer waters were 2.5 powers of ten off on average (50% of their mean size), with a mean error of +1.8. The other methods' average misses were: PBE0-D3(BJ) 3.3, r²SCAN-D4 2.9, CCSD(T) 2.5 (on 131). Between like-charged cases that differ only in the ion or the ligand, the 2741 changes were off by 67% of their measured mean size, and 92% of the 1754 of a power of ten or more had the right sign. Within one oxidation state, the 2708 changes were off by 67% of their measured mean size, and 92% of the 1736 of a power of ten or more had the right sign. The check of ωB97M-V, whose marks were 2 powers of ten, 50% and 85%, was missed. For the 80 with a ligand that we class, like this one, as binding by three or more donors, the mean error was +6.2, with a standard deviation of 4.0. For the 4 with this ligand, the mean error was +5.7. Too few have this case's charges or this ion to give an error for those.", "scatter": "Independent searches of one solute's outer waters scatter by about 6 kJ/mol, which here is a standard deviation of about 1.3 in the value.", "log₁₀ K of binding": {"ωB97M-V": 10.7, "PBE0-D3(BJ)": 12.4, "r²SCAN-D4": 12.1}, "agreement": "The 3 methods agree in sign, and span 1.7, or 16% of ωB97M-V's value. They share the structures and the model of the water, whose errors aren't in that spread."}, {"model": "with no outer waters", "equation": "[Ru(H₂O)₆]³⁺ + C₆H₁₅NO₃ ⇌ [Ru(C₆H₁₅NO₃)(H₂O)₃]³⁺ + 3 H₂O", "known_error": "Against 553 binding constants that were measured, or follow from measured constants, ωB97M-V's values with no outer waters were 9.3 powers of ten off on average (185% of their mean size), with a mean error of +9.3. The other methods' average misses were: PBE0-D3(BJ) 10.0, r²SCAN-D4 10.1, LC-ωPBE-D3(BJ) 10.4, CCSD(T) 9.1 (on 188). Between like-charged cases that differ only in the ion or the ligand, the 2741 changes were off by 121% of their measured mean size, and 93% of the 1754 of a power of ten or more had the right sign. Within one oxidation state, the 2708 changes were off by 120% of their measured mean size, and 93% of the 1736 of a power of ten or more had the right sign. The check of ωB97M-V, whose marks were 2 powers of ten, 50% and 85%, was missed. For the 80 with a ligand that we class, like this one, as binding by three or more donors, the mean error was +16.8, with a standard deviation of 9.9. For the 4 with this ligand, the mean error was +8.6. Too few have this case's charges or this ion to give an error for those.", "log₁₀ K of binding": {"ωB97M-V": 19.6, "PBE0-D3(BJ)": 20.7, "r²SCAN-D4": 20.9, "LC-ωPBE-D3(BJ)": 21.2}, "agreement": "The 4 methods agree in sign, and span 1.6, or 8% of ωB97M-V's value. They share the structures and the model of the water, whose errors aren't in that spread.", "in_another_continuum": {"ωB97M-V in C-PCM": 22.8}}], "free_energy's_parts_kJ_per_mol": {"ωB97M-V energy in a vacuum": -334.1, "ωB97M-V SMD solvation": 256.9, "B3LYP-D4 nuclear motion, with spin and symmetry": -34.9, "total with no outer waters": -112.1, "ωB97M-V change to the model with outer waters": 51.3, "total with 12 outer waters": -60.8}, "species": [{"species": "[Ru(H₂O)₆]³⁺", "spin": "doublet", "spins_tried": ["doublet"], "ωB97M-V_⟨S²⟩": 0.752, "coordination_number": 6, "shape": "octahedral", "bonds_to_the_centre": [{"donor": "H₂O", "B3LYP-D4_lengths_Å": [2.025, 2.026, 2.033, 2.034, 2.084, 2.084], "ωB97M-V_bond_orders": [0.41, 0.41, 0.41, 0.41, 0.35, 0.35]}], "ωB97M-V_charges_e": {"Ru": 1.47, "H₂O, on average": 0.26}, "ωB97M-V_spin_on_the_centre": 0.92, "most_positive_proton": {"on": "O", "ωB97M-V_charge_e": 0.459, "B3LYP-D4_bond_length_Å": 0.975}, "ωB97M-V_levels_eV": {"highest filled": -10.667, "lowest empty": -1.834}, "ωB97M-V_dipole_D": 0.03, "ωB97M-V_SMD_solvation_energy_kJ_per_mol": -1990.6, "B3LYP-D4_zero_point_energy_kJ_per_mol": 409.2, "symmetry_number": 24, "searched": {"relaxations by the learned potential": 396, "constitutions ranked by DFT": 6, "forms that DFT began to relax": 10}, "its_clusters_with_outer_waters": [{"hydrogen_bonds_given_to_the_outer_waters": 12, "hydrogen_bonds_taken_from_them": 2, "ωB97M-V_charge_on_them_e": 0.99, "B3LYP-D4_bonds_to_the_centre_Å": {"H₂O": [2.018, 2.02, 2.039, 2.05, 2.105, 2.11]}, "ωB97M-V_chemical_potential_less_that_with_no_outer_waters_kJ_per_mol": -108.7}, {"hydrogen_bonds_given_to_the_outer_waters": 12, "hydrogen_bonds_taken_from_them": 2, "ωB97M-V_charge_on_them_e": 0.98, "B3LYP-D4_bonds_to_the_centre_Å": {"H₂O": [2.026, 2.027, 2.041, 2.057, 2.096, 2.103]}, "ωB97M-V_chemical_potential_less_that_with_no_outer_waters_kJ_per_mol": -104.3}, {"hydrogen_bonds_given_to_the_outer_waters": 12, "hydrogen_bonds_taken_from_them": 2, "ωB97M-V_charge_on_them_e": 1.02, "B3LYP-D4_bonds_to_the_centre_Å": {"H₂O": [2.021, 2.027, 2.031, 2.058, 2.094, 2.121]}, "ωB97M-V_chemical_potential_less_that_with_no_outer_waters_kJ_per_mol": -104.6}]}, {"species": "C₆H₁₅NO₃", "spin": "singlet", "the_ligands'_movable_protons_are_on": {"alcohol O": 3}, "most_positive_proton": {"on": "O", "ωB97M-V_charge_e": 0.411, "B3LYP-D4_bond_length_Å": 0.968}, "ωB97M-V_most_negative_donor's_charge_e": -0.67, "ωB97M-V_levels_eV": {"highest filled": -8.46, "lowest empty": 1.077}, "ωB97M-V_dipole_D": 6.07, "ωB97M-V_SMD_solvation_energy_kJ_per_mol": -57.6, "B3LYP-D4_zero_point_energy_kJ_per_mol": 579.6, "symmetry_number": 1, "searched": {"relaxations by the learned potential": 220, "constitutions ranked by DFT": 2, "forms that DFT began to relax": 4}, "its_clusters_with_outer_waters": [{"hydrogen_bonds_given_to_the_outer_waters": 1, "hydrogen_bonds_taken_from_them": 5, "ωB97M-V_charge_on_them_e": -0.24, "ωB97M-V_chemical_potential_less_that_with_no_outer_waters_kJ_per_mol": 10.8}, {"hydrogen_bonds_given_to_the_outer_waters": 1, "hydrogen_bonds_taken_from_them": 5, "ωB97M-V_charge_on_them_e": -0.21, "ωB97M-V_chemical_potential_less_that_with_no_outer_waters_kJ_per_mol": 9.1}, {"hydrogen_bonds_given_to_the_outer_waters": 1, "hydrogen_bonds_taken_from_them": 5, "ωB97M-V_charge_on_them_e": -0.22, "ωB97M-V_chemical_potential_less_that_with_no_outer_waters_kJ_per_mol": 4.8}]}, {"species": "[Ru(C₆H₁₅NO₃)(H₂O)₃]³⁺", "spin": "doublet", "spins_tried": ["doublet"], "ωB97M-V_⟨S²⟩": 0.753, "coordination_number": 6, "shape": "octahedral", "opposite_each_other": ["H₂O and alcohol OH of C₆H₁₅NO₃", "H₂O and alcohol OH of C₆H₁₅NO₃", "H₂O and amine N of C₆H₁₅NO₃"], "bonds_to_the_centre": [{"donor": "alcohol OH of C₆H₁₅NO₃", "B3LYP-D4_lengths_Å": [2.002, 2.017], "ωB97M-V_bond_orders": [0.44, 0.42]}, {"donor": "amine N of C₆H₁₅NO₃", "B3LYP-D4_lengths_Å": [2.136], "ωB97M-V_bond_orders": [0.47]}, {"donor": "H₂O", "B3LYP-D4_lengths_Å": [2.052, 2.054, 2.137], "ωB97M-V_bond_orders": [0.39, 0.4, 0.28]}], "ωB97M-V_charges_e": {"Ru": 1.33, "C₆H₁₅NO₃": 1.07, "H₂O, on average": 0.2}, "ωB97M-V_spin_on_the_centre": 0.91, "the_ligands'_movable_protons_are_on": {"alcohol O, bound to the centre": 2, "alcohol O": 1}, "most_positive_proton": {"on": "O", "ωB97M-V_charge_e": 0.456, "B3LYP-D4_bond_length_Å": 0.975}, "ωB97M-V_levels_eV": {"highest filled": -10.558, "lowest empty": -1.641}, "ωB97M-V_dipole_D": 5.94, "ωB97M-V_SMD_solvation_energy_kJ_per_mol": -1698.9, "B3LYP-D4_zero_point_energy_kJ_per_mol": 804.8, "symmetry_number": 1, "searched": {"relaxations by the learned potential": 264, "constitutions ranked by DFT": 19, "forms that DFT began to relax": 9}, "other_forms": [{"form": "[Ru(C₆H₁₅NO₃)(H₂O)₄]³⁺", "spin": "doublet", "shape": "octahedral", "donors": {"amine N of C₆H₁₅NO₃": 1, "alcohol OH of C₆H₁₅NO₃": 1, "H₂O": 4}, "the_ligands'_movable_protons_are_on": {"alcohol O": 2, "alcohol O, bound to the centre": 1}, "free_energy_above_it_with_no_outer_waters_kJ_per_mol": {"ωB97M-V": 24.9, "PBE0-D3(BJ)": 22.7, "r²SCAN-D4": 21.8, "LC-ωPBE-D3(BJ)": 27.3}}, {"form": "[Ru(C₆H₁₆NO₃)(OH)(H₂O)₄]³⁺", "spin": "doublet", "shape": "octahedral", "donors": {"alcohol OH of C₆H₁₆NO₃": 1, "H₂O": 4, "OH": 1}, "the_ligands'_movable_protons_are_on": {"amine N": 1, "alcohol O": 2, "alcohol O, bound to the centre": 1}, "free_energy_above_it_with_no_outer_waters_kJ_per_mol": {"ωB97M-V": 37.4, "PBE0-D3(BJ)": 36.7, "r²SCAN-D4": 34.1, "LC-ωPBE-D3(BJ)": 42.2}}], "B3LYP-D4_harmonic_wavenumbers_cm⁻¹": "74 88 104 136 150 168 176 192 206 211 217 228 248 270 296 314 314 321 360 392 399 405 423 437 446 460 476 496 514 516 557 612 622 649 723 748 794 862 864 876 902 914 920 963 977 993 1032 1049 1054 1080 1098 1115 1151 1159 1206 1213 1231 1249 1255 1284 1308 1314 1354 1379 1388 1408 1432 1434 1438 1452 1454 1458 1467 1472 1486 1600 1623 1666 3065 3070 3081 3092 3098 3109 3125 3137 3141 3159 3165 3171 3181 3462 3702 3712 3718 3736 3742 3784 3790", "B3LYP-D4_atoms_Å": "Ru 0.000 0.000 0.000; N -0.464 0.307 -2.062; C -1.884 -0.193 -2.235; C -2.152 -1.389 -1.359; O -1.775 -0.958 -0.017; C 0.367 -0.381 -3.114; C 1.848 -0.076 -3.204; O 2.570 -0.600 -2.074; C -0.419 1.797 -2.230; C -1.170 2.501 -1.116; O -0.796 1.833 0.124; H -2.576 0.609 -1.959; H -2.060 -0.442 -3.290; H -1.550 -2.269 -1.624; H -3.219 -1.646 -1.354; H -0.071 -0.106 -4.087; H 0.226 -1.461 -2.976; H 2.207 -0.570 -4.120; H 2.050 1.002 -3.299; H -0.850 2.078 -3.204; H 0.634 2.099 -2.214; H -0.862 3.552 -1.050; H -2.262 2.444 -1.215; O 0.924 -1.817 -0.234; O 0.251 -0.152 2.117; O 1.852 0.885 -0.064; H -1.952 -1.631 0.667; H 3.497 -0.752 -2.316; H -1.268 2.156 0.913; H 1.652 -1.770 -0.900; H 1.292 -2.214 0.576; H 0.993 -0.713 2.403; H -0.531 -0.498 2.581; H 2.395 0.446 -0.784; H 2.360 0.826 0.765", "forms_compared_with_outer_waters": {"about": "Each is from its own search, and as DFT left it. Their free energies are by ωB97M-V and the learned potential's vibrations, and are unsure by about 10 kJ/mol. ", "forms": [{"form": "[Ru(C₆H₁₅NO₃)(H₂O)₃]³⁺", "spin": "doublet", "shape": "octahedral", "donors": {"amine N of C₆H₁₅NO₃": 1, "alcohol OH of C₆H₁₅NO₃": 2, "H₂O": 3}, "the_ligands'_movable_protons_are_on": {"alcohol O, bound to the centre": 2, "alcohol O": 1}, "free_energy_kJ_per_mol": 0}, {"form": "[Ru(C₆H₁₆NO₃)(OH)(H₂O)₄]³⁺", "spin": "doublet", "shape": "octahedral", "donors": {"alcohol OH of C₆H₁₆NO₃": 1, "H₂O": 4, "OH": 1}, "the_ligands'_movable_protons_are_on": {"amine N": 1, "alcohol O": 2, "alcohol O, bound to the centre": 1}, "free_energy_kJ_per_mol": 42}]}, "its_clusters_with_outer_waters": [{"hydrogen_bonds_given_to_the_outer_waters": 7, "hydrogen_bonds_taken_from_them": 1, "ωB97M-V_charge_on_them_e": 0.72, "B3LYP-D4_bonds_to_the_centre_Å": {"alcohol OH of C₆H₁₅NO₃": [1.996, 2.009], "amine N of C₆H₁₅NO₃": [2.14], "H₂O": [2.05, 2.063, 2.123]}, "ωB97M-V_chemical_potential_less_that_with_no_outer_waters_kJ_per_mol": -73.5}], "the_first_cluster's_B3LYP-D4_atoms_Å": "Ru 0.000 0.000 0.000; N -0.641 0.390 -2.004; C -2.090 -0.049 -2.060; C -2.326 -1.241 -1.164; O -1.814 -0.853 0.129; C 0.058 -0.287 -3.148; C 1.547 -0.065 -3.336; O 2.322 -0.694 -2.310; C -0.551 1.882 -2.115; C -1.150 2.557 -0.893; O -0.681 1.856 0.278; H -2.721 0.778 -1.718; H -2.366 -0.277 -3.098; H -1.797 -2.142 -1.506; H -3.400 -1.455 -1.074; H -0.436 0.057 -4.071; H -0.136 -1.364 -3.048; H 1.801 -0.513 -4.309; H 1.799 1.006 -3.389; H -1.065 2.226 -3.027; H 0.510 2.142 -2.196; H -0.813 3.602 -0.841; H -2.250 2.542 -0.892; O 0.790 -1.865 -0.393; O 0.425 -0.263 2.063; O 1.890 0.771 -0.193; H -2.013 -1.500 0.892; H 3.235 -0.890 -2.648; H -1.164 2.121 1.164; H 1.450 -1.790 -1.123; H 1.234 -2.266 0.412; H 0.897 -1.135 2.190; H -0.398 -0.286 2.626; H 2.309 0.334 -0.985; H 2.518 0.656 0.591; O 3.603 0.625 1.794; H 3.130 1.033 2.551; H 3.830 -0.283 2.094; O -1.721 -0.055 3.643; H -1.207 0.093 4.476; H -1.908 0.845 3.287; O -1.792 2.446 2.452; H -1.143 3.023 2.924; H -2.617 2.982 2.320; O -0.277 -4.117 3.081; H -1.015 -3.546 2.768; H -0.441 -4.985 2.680; O -2.247 -2.295 2.214; H -2.181 -1.547 2.860; H -3.154 -2.632 2.285; O 0.241 3.887 3.607; H 0.088 4.291 4.476; H 0.554 4.613 3.044; O 4.768 -1.224 -3.279; H 5.053 -2.139 -3.128; H 5.464 -0.680 -2.876; O 4.223 -1.999 2.672; H 4.487 -2.032 3.606; H 4.946 -2.436 2.193; O 1.721 1.499 3.739; H 1.309 2.387 3.660; H 1.232 0.939 3.095; O -4.048 3.898 2.049; H -4.078 4.281 1.157; H -4.856 3.364 2.112; O -0.023 0.538 5.718; H 0.699 0.863 5.129; H 0.358 -0.212 6.199; O 1.647 -2.590 1.962; H 2.569 -2.570 2.304; H 1.105 -3.271 2.432"}], "run_times": ["a search by a learned potential (OrbMol-v2, with a cheap continuum), with single points by B3LYP-D4 in C-PCM water in PySCF, 3 runs (3 to 19 atoms): 18 to 195 s each on 8 vCPUs (AMD EPYC).", "relaxation of the likeliest forms by B3LYP-D4 in C-PCM water, in PySCF, 3 runs (19 to 25 atoms): 254 to 863 s each on 8 vCPUs (AMD EPYC).", "a search by a learned potential (OrbMol-v2, with a cheap continuum), with single points and forces by B3LYP-D4 in C-PCM water in PySCF (19 atoms): 160 s on 8 vCPUs (Intel Xeon).", "relaxation of the likeliest forms by B3LYP-D4 in C-PCM water, in PySCF (3 atoms): 17 s on 4 vCPUs (AMD EPYC).", "vibrations by B3LYP-D4 in C-PCM water, in PySCF (3 atoms): 5 s on 4 vCPUs (AMD EPYC).", "def2-TZVPD single points in PySCF, in four functionals in SMD water, and in ωB97M-V also in C-PCM and a vacuum, 8 runs (3 to 25 atoms): 11 to 712 s each on 4 vCPUs (AMD EPYC, Intel Xeon).", "vibrations by B3LYP-D4 in C-PCM water, in PySCF, 2 runs (19 to 25 atoms): 388 to 530 s each on 16 vCPUs (AMD EPYC).", "a search of outer waters by a learned potential (OrbMol-v2, with a cheap continuum), 8 runs (55 to 77 atoms): 721 to 2,342 s each on 32 vCPUs (AMD EPYC, Intel Xeon).", "relaxation with outer waters by B3LYP-D4 in C-PCM water, in PySCF, 6 runs (55 to 61 atoms): 635 to 1,447 s each on 16 vCPUs (AMD EPYC, Intel Xeon).", "vibrations with outer waters by B3LYP-D4 in C-PCM water, in PySCF, 25 runs (55 to 71 atoms): 1,477 to 3,902 s each on 32 vCPUs (AMD EPYC, Intel Xeon).", "def2-TZVPD single points in PySCF, in three functionals in SMD water, 3 runs (55 atoms): 1,145 to 2,246 s each on 16 vCPUs (AMD EPYC).", "a search by a learned potential (OrbMol-v2, with a cheap continuum), with single points by B3LYP-D4 in C-PCM water in PySCF (25 atoms): 174 s on 16 vCPUs (AMD EPYC).", "def2-TZVPD single points in PySCF, in three functionals in SMD water, 4 runs (61 to 71 atoms): 753 to 2,006 s each on 32 vCPUs (AMD EPYC, Intel Xeon).", "a search by a learned potential (OrbMol-v2, with a cheap continuum), with single points and forces by B3LYP-D4 in C-PCM water in PySCF (41 atoms): 1,713 s on 16 vCPUs (AMD EPYC).", "relaxation of the likeliest forms by B3LYP-D4 in C-PCM water, in PySCF, 2 runs (38 to 41 atoms): 455 to 3,626 s each on 16 vCPUs (AMD EPYC, Intel Xeon).", "def2-TZVPD single points in PySCF, in four functionals in SMD water, and in ωB97M-V also in C-PCM and a vacuum, 4 runs (35 to 41 atoms): 1,182 to 2,253 s each on 8 vCPUs (AMD EPYC, Intel Xeon).", "vibrations by B3LYP-D4 in C-PCM water, in PySCF, 5 runs (35 to 41 atoms): 1,062 to 1,365 s each on 32 vCPUs (AMD EPYC).", "relaxation with outer waters by B3LYP-D4 in C-PCM water, in PySCF, 2 runs (71 to 77 atoms): 3,556 to 3,566 s each on 32 vCPUs (AMD EPYC).", "def2-TZVPD single points in PySCF, in three functionals in SMD water (77 atoms): 1,947 s on 60 vCPUs (Intel Xeon)."]}